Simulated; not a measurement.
{"formula": "Zr3Pd4Ga4", "space_group": "Immm", "property": "relaxed structure and formation energy", "method": {"name": "r²SCAN", "program": "dft", "known_error": "On alloys and other crystals with few anions or none in our tests, it missed measured formation enthalpies by 0.05 eV per atom and volumes by 1.5% on average. Its competing phases and elements may have used any of our builds. Put on one zero, their energies agreed within 0.13 meV per atom in nine of ten, but about one magnetic run in fifty ended in another state."}, "notes": ["A learned potential took the relaxation's first steps, and DFT finished it. No distortion of lower symmetry was looked for, except any that an order of spins or orbitals brings, so the crystal may be unstable against one.", "The hull is built from a list of measured and predicted phases of these elements, in the same method. Most of those were relaxed by a learned potential and then loosely by DFT, which in a few left the potential's cell as it was.", "In our tests the cohesive energies of 22 transition metals missed by 0.4 eV per atom on average, and a compound carries its elements' errors in proportion.", "The states at the Fermi level are averaged over about 0.1 eV.", "A label such as Zr1 counts that element's sites, in the structure's order.", "The formation energy is relative to ω-Zr (lower in r²SCAN than its usual form), fcc Pd (ferromagnetic in r²SCAN, unlike the real metal; the moments lower that metal by about 10 meV per Pd atom) and α-Ga.", "Our list of phases has no other structure of this formula, so none was compared."], "structure": {"cell": {"a": 3.107, "b": 4.371, "c": 27.48}, "sites": [["Zr", "2a", 0, 0, 0], ["Zr", "4j", 0.5, 0, 0.3618], ["Pd", "4i", 0, 0, 0.4517], ["Pd", "4j", 0.5, 0, 0.1875], ["Ga", "4i", 0, 0, 0.2644], ["Ga", "4j", 0.5, 0, 0.0946]], "relaxed_in": "r²SCAN", "before_relaxation": {"source": "a calculated one from the Alexandria database", "space_group": "Immm", "cell": {"a": 3.076, "b": 4.452, "c": 27.742}, "sites": [["Zr", "2a", 0, 0, 0], ["Zr", "4j", 0.5, 0, 0.3612], ["Pd", "4i", 0, 0, 0.4514], ["Pd", "4j", 0.5, 0, 0.1871], ["Ga", "4i", 0, 0, 0.2656], ["Ga", "4j", 0.5, 0, 0.0944]]}}, "values": {"formation_energy_eV_per_atom": -0.681, "energy_above_hull_meV_per_atom": 104, "cohesive_energy_eV_per_atom": 4.76, "band_gap_eV": 0.0, "states_at_fermi_level_per_eV_per_atom": 0.53, "unenhanced_sommerfeld_coefficient_mJ_per_K2_per_mol_of_atoms": 1.26, "density_g_per_cm3": 8.71, "volume_Å3_per_atom": 16.96, "magnetic_order": "none", "dimensions_of_bonding": 3, "is_polar": false, "nearest_neighbours_Å": {"Pd–Ga": 2.53, "Zr–Pd": 2.92}, "neighbours": {"Zr1": "8 Pd at 2.99 Å, 4 Ga at 3.03 Å and 2 Zr at 3.11 Å", "Zr2": "6 Pd (2 at 2.92 and 4 at 3.00 Å), 6 Ga (4 at 2.94 and 2 at 3.09 Å) and 2 Zr at 3.11 Å", "Pd1": "2 Ga at 2.53 Å, 3 Pd (1 at 2.66 and 2 at 3.11 Å) and 6 Zr (2 at 2.92 and 4 at 2.99 Å)", "Pd2": "5 Ga (1 at 2.55, 2 at 2.56 and 2 at 2.62 Å), 4 Zr at 3.00 Å and 2 Pd at 3.11 Å", "Ga1": "4 Pd (2 at 2.56 and 2 at 2.62 Å), 6 Ga (4 at 2.79 and 2 at 3.11 Å) and 2 Zr at 3.09 Å [anticuboctahedron]", "Ga2": "3 Pd (2 at 2.53 and 1 at 2.55 Å), 6 Zr (4 at 2.94 and 2 at 3.03 Å) and 2 Ga at 3.11 Å"}, "lowest_mixture_of_other_formulas": [{"formula": "ZrPdGa", "space_group": "P2_1/m", "share_of_atoms": 0.818, "formation_energy_eV_per_atom": -0.814, "structure_is_by_analogy": true}, {"formula": "PdGa", "space_group": "P2_13", "share_of_atoms": 0.182, "formation_energy_eV_per_atom": -0.656, "structure_is_from": "the Materials Project"}], "energy_above_that_mixture_meV_per_atom": 104}, "notes_on_the_results": {"notes": ["Weak moments appear on a coarse mesh of k-points, but not on the finest."]}, "run_times": {"relaxation_and_ground_state": ["The learned potential PET-MAD, first guess at the structure, which DFT may not use (11 atoms): 14 s on 4 vCPUs (AMD EPYC).", "r²SCAN single point, 7 runs (11 atoms): from 20 s (80 k-points, spin-polarised) to 42 s (192 k-points, spin-polarised, light settings) on 4 vCPUs (Intel Xeon), summing to 3.6 min.", "r²SCAN single point, 10 runs (spin-polarised): from 10 s (11 atoms, 300 k-points, light settings) to 3.0 min (22 atoms, 120 k-points, light settings) on 16 vCPUs, summing to 7.6 min.", "r²SCAN relaxation, 2 runs (11 atoms): 20 s (480 k-points, 5 steps) and 49 s (240 k-points, spin-polarised, 6 steps) on 16 vCPUs (Intel Xeon).", "r²SCAN single point with band energies (11 atoms, 320 k-points, bands at 206 k-points): 17 s on 16 vCPUs (Intel Xeon).", "Together these used 2.7 vCPU-hours."]}}